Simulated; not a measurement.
{"formula": "KPaUO6", "space_group": "Imma", "property": "effective masses", "method": {"name": "r²SCAN without spin–orbit coupling or phonons, as the bare bands' conductivity masses, averaged over each edge's carriers at 300 K", "program": "The DFT code and BoltzTraP2 26.3.1"}, "notes": ["A carrier's mass is the harmonic mean over directions.", "The distance to the next band is the least at one k-point, among the states within 0.1 eV of the edge.", "A density-of-states mass gives the effective density of states at 300 K, and can lie under the conductivity mass where a band isn't parabolic.", "Values are capped at 50 mₑ. A heavier mass is only rough, and the interpolation's noise can make it far too light.", "In reality an actinide's 5f bands are much changed by spin–orbit coupling and by correlation, which are left out, so the figures for any edge that is made of them are only a rough guide.", "Coordinates of k are in the reciprocal axes of the conventional cell.", "The remaining notes are on the crystal's structure and ground state.", "Few compounds of Pa have been made, so a missing competing phase is likelier than usual.", "Where empty 5f levels set the gap, that in r²SCAN can be far narrower than a hybrid functional's, and we haven't tested it against measurement.", "With spin–orbit coupling a gap in r²SCAN is usually too narrow, so it needn't be nearer the real one than the gap without."], "caution": "Some of these results are doubtful; see the notes after them.", "structure": {"cell": {"a": 7.905, "b": 7.996, "c": 11.337}, "sites": [["K", "4e", 0, 0.25, 0.5702], ["Pa", "4c", 0.25, 0.25, 0.25], ["U", "4a", 0, 0, 0], ["O", "4e", 0, 0.25, 0.323], ["O", "4e", 0, 0.25, 0.9423], ["O", "16j", 0.1872, 0.0572, 0.1205]], "relaxed_in": "r²SCAN", "starting_structure": "a calculated one from the Alexandria database"}, "values": {"electron_mass_mₑ": 28, "electron_masses_by_direction_mₑ": {"along b": 9.6, "along c": "over 50", "along a": "over 50"}, "electron_density_of_states_mass_mₑ": 19, "effective_density_of_conduction_states_at_300_K_per_cm3": 2e+21, "conduction_bottom_at": "Γ", "distance_to_the_next_conduction_band_eV": 0.0, "hole_mass_mₑ": 2.5, "hole_masses_by_direction_mₑ": {"along b": 2.0, "along a": 2.5, "along c": 3.6}, "hole_density_of_states_mass_mₑ": 3.4, "effective_density_of_valence_states_at_300_K_per_cm3": 1.5e+20, "valence_top_at": "zone-boundary point k = (0, 0.5, 0.5)", "distance_to_the_next_valence_band_eV": 0.06}, "ground_state": {"method": "r²SCAN", "program": "dft", "energy_above_hull_meV_per_atom": 99, "magnetic_order": "none"}, "notes_on_the_results": {"notes": ["Electrons, whose edge lies at Γ: 9.60 mₑ along b, 500 along c and 730 along a, with a harmonic mean of 27.9. Their density-of-states mass, with all bands and valleys, is 18.6 mₑ. At the edge's own wavevector, the next band lies 0.14 eV higher. Among the states within 0.1 eV of the edge, that vertical distance falls to zero."], "on_the_method": {"known_error": "We have no test on bands as narrow as its electrons', whose masses depend strongly on the functional, and whose real carriers often hop as small polarons."}}, "run_times": {"this_property": ["r²SCAN single point with band energies, 5 runs (18 atoms, 3×3×3 k-mesh): from 11 s (bands at 89 k-points) to 55 s (bands at 320 k-points) on 16 vCPUs (Intel Xeon), summing to 2.2 min.", "BoltzTraP2, band interpolation and Boltzmann transport (18 atoms, 10 bands, 283 irreducible k-points): 8 s on 4 vCPUs (AMD EPYC).", "Together these used 35 vCPU-minutes."]}}